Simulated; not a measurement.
{"formula": "Ta4MoSe10", "space_group": "Cm", "property": "orbital make-up of the electronic states", "method": {"name": "r²SCAN+rVV10, with Löwdin's projections of the states", "program": "our DFT code", "known_error": "In our tests on 61 crystals, our DFT code and VASP agreed within 0.05 eV on a centre and 1 point on a share nine times in ten, but another choice of orbitals often changes a share by 10 to 60% of itself, and typically moves a centre by 0.1 eV, or by 0.3 for an early metal's d and 0.7 for a metal's p."}, "notes": ["Our DFT code projects the states on free atoms' orbitals, made orthogonal by Löwdin's method, and our own script averages over energy, so counts and shares are approximate.", "A shell's centre is the mean energy of the middle 80% of its filled states, over all its element's atoms, and its marks are the means around their 10% and 90% points. Its count includes its share of the bonds, so a formally empty shell has one too.", "Energies are from the Fermi level, and states are counted down to −17 eV. A shell may have gaps between its marks, so its centre is a mean and needn't be a level. Weight in a distant band can pull a mark far out, and the centre too.", "Densities of states are of both spins, and are converged to about 5%, except beside narrow peaks and in dips. Those at the Fermi level are averaged over about 0.1 eV, so beside a steep edge they take in its tail.", "The rest of the states lies in shells that aren't named, such as most elements' outer s, or in no orbital, as between the atoms. Most metals' empty p shells aren't projected on, so their neighbours' counts and shares take in part of that weight.", "These states are calculated without spin–orbit coupling, which would split Se 4p and Ta 5d.", "The remaining notes are on the crystal's structure and ground state.", "The magnetic orders were compared without spin–orbit coupling, which is strong on Ta, and can change which is lowest.", "r²SCAN+rVV10 can give a metal moments that are too large, or that the real one lacks, and can choose the wrong order."], "caution": "The crystal's structure or ground state is in some doubt; see the notes after the results.", "structure": {"cell": {"a": 18.92, "b": 3.425, "c": 10.226, "beta": 97.54}, "sites": [["Ta", "2a", 0, 0, 0], ["Ta", "2a", 0.1911, 0, 0.6187], ["Ta", "2a", 0.3942, 0, 0.2101], ["Ta", "2a", 0.7934, 0, 0.4131], ["Mo", "2a", 0.5932, 0, 0.8148], ["Se", "2a", 0.1328, 0, 0.9966], ["Se", "2a", 0.1907, 0, 0.3626], ["Se", "2a", 0.328, 0, 0.6012], ["Se", "2a", 0.3947, 0, 0.9584], ["Se", "2a", 0.5292, 0, 0.1934], ["Se", "2a", 0.5905, 0, 0.5633], ["Se", "2a", 0.7278, 0, 0.8028], ["Se", "2a", 0.7916, 0, 0.1583], ["Se", "2a", 0.9295, 0, 0.3979], ["Se", "2a", 0.9934, 0, 0.7527]], "relaxed_in": "r²SCAN+rVV10", "starting_structure": "a calculated one from the Alexandria database"}, "values": {"filled_shells": {"Ta 5d": {"electrons_per_atom": 3.9, "centre_eV": null, "lower_mark_eV": null, "upper_mark_eV": -0.5}, "Mo 4d": {"electrons_per_atom": 5.2, "centre_eV": -2.5, "lower_mark_eV": -6.8, "upper_mark_eV": -0.5}, "Se 4p": {"electrons_per_atom": 4.3, "centre_eV": -3.17, "lower_mark_eV": -5.4, "upper_mark_eV": -1.3}}, "states_at_the_fermi_level_per_eV_per_atom": 0.2, "mean_states_per_eV_per_atom_in_ranges_from_the_fermi_level": {"−1.5 to 0 eV": 0.52, "−0.3 to 0 eV": 0.23, "0 to 0.3 eV": 0.45, "0 to 1.5 eV": 0.18}, "shares_at_the_fermi_level_percent": {"Ta 5d": 65, "Se 4p": 22, "Mo 4d": 8, "the rest": 5}, "states_at_the_fermi_level_per_eV_per_atom_of_its_element": {"Ta 5d": 0.49, "Mo 4d": 0.23, "Se 4p": 0.067}}, "ground_state": {"method": "r²SCAN+rVV10", "program": "our DFT code", "energy_above_hull_meV_per_atom": 3, "magnetic_order": "ferromagnetic", "kind_of_order_is_decided_in_this_method": false}, "notes_on_the_results": {"notes": ["Part of Ta 5d lies far down, among the s bands, which pull its lower mark down to −8.8 eV, and can pull its centre too, which comes out at −3.03 eV, so neither is given as a value.", "Within 1.5 eV of the Fermi level the density of states, per eV and atom and averaged over about 0.1 eV, is highest (1.01) at the lower end of that range. Unaveraged, it is under 0.002, as in a gap or a very light band, from about +1.26 to +1.61 eV.", "The remaining notes are on the crystal's structure and ground state.", "The magnetic order is undecided, since the lowest states are too close to rank with confidence."]}, "run_times": {"this_property": ["Our DFT code, r²SCAN+rVV10 single point with density of states (15 atoms, 484 k-points, 2,527-point k-mesh for the density of states, spin-polarised): 15 min on 16 vCPUs (AMD EPYC)."]}}